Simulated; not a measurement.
{"formula": "LaSbAs2", "space_group": "Cm", "property": "Bader charges", "method": {"name": "r²SCAN+rVV10, with Bader's analysis of the density", "program": "our DFT code", "known_error": "In our tests on over 100 crystals, our DFT code's and VASP's mean charges of an element differed by 0.01 e in the median, and by about 0.3 e at most, in perchlorates, where our DFT code's match a calculation with all the electrons."}, "notes": ["Sites are numbered by element in the order of the structure's list, and are given only where an element's atoms differ by 0.05 e or more.", "A Bader charge is not an oxidation state: in a salt it's usually smaller, and in an alloy it also counts how the atoms share the space.", "Our own script averages the atoms' charges, and gives any maximum of the density on a bond between two like atoms of a non-metal or metalloid to those atoms.", "Electrons between the atoms, as in an electride, count as an atom's unless the density has a maximum there.", "The values leave out spin–orbit coupling."], "caution": "The crystal's structure or ground state is in some doubt; see the notes after the results.", "structure": {"cell": {"a": 11.55, "b": 4.105, "c": 4.436, "beta": 92.08}, "sites": [["La", "2a", 0, 0, 0], ["Sb", "2a", 0.2308, 0, 0.546], ["As", "2a", 0.452, 0, 0.4962], ["As", "2a", 0.7192, 0, 0.9602]], "relaxed_in": "r²SCAN+rVV10", "starting_structure": "a calculated one from the Alexandria database"}, "values": {"mean_charges_e": {"La": 1.65, "Sb": 0.26, "As": -0.96}, "charges_of_unlike_sites_e": {"As1": -1.1, "As2": -0.82}, "mean_basin_volumes_Å3": {"La": 21.9, "Sb": 26.5, "As": 28.4}}, "ground_state": {"method": "r²SCAN+rVV10", "program": "our DFT code", "energy_above_hull_meV_per_atom": 21, "magnetic_order": "none"}, "notes_on_the_results": {"notes": ["The remaining notes are on the crystal's structure and ground state.", "The ground state's bands, in r²SCAN+rVV10, touch or overlap only slightly, and that functional can close a real gap."]}, "run_times": {"this_property": ["Our DFT code, r²SCAN+rVV10 single point with Bader charges (4 atoms, 405 k-points): 22 s on 4 vCPUs (AMD EPYC)."]}}